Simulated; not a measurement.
{"formula": "Rb2MnSiTe4", "space_group": "I-42m", "property": "relaxed structure and formation energy", "method": {"name": "r²SCAN+rVV10", "program": "dft"}, "notes": ["A learned potential took the relaxation's first steps, and DFT finished it. No distortion of lower symmetry was looked for, except any that an order of spins or orbitals brings, so the crystal may be unstable against one.", "The values with spin–orbit coupling rest on a further run, with no atom moved and the spins started along c. All the others leave it out.", "The hull is built from a list of measured and predicted phases of these elements, in the same method. Most of those were relaxed by a learned potential and then loosely by DFT, which in a few left the potential's cell as it was.", "In our tests the cohesive energies of 22 transition metals missed by 0.4 eV per atom on average, and a compound carries its elements' errors in proportion.", "Our list of phases has no other structure of this formula, so none was compared.", "Its gap is called direct or indirect in the zone of the magnetic cell, which is twice as large as the crystal's primitive cell and folds its bands.", "Without a U, the gap in r²SCAN+rVV10 of a compound with moments on an open d shell can be several times too narrow.", "With spin–orbit coupling a gap in r²SCAN+rVV10 is usually too narrow, so it needn't be nearer the real one than the gap without.", "r²SCAN+rVV10 can choose the wrong magnetic order, or give one to a crystal that really has none."], "values": {"formation_energy_eV_per_atom": -0.76, "energy_above_hull_meV_per_atom": 2, "cohesive_energy_eV_per_atom": 3.25, "band_gap_eV": 1.41, "gap_is_direct": false, "least_direct_gap_eV": 1.52, "density_g_per_cm3": 4.69, "volume_Å3_per_atom": 33.81, "magnetic_order": "antiferromagnetic", "kind_of_order_is_decided_in_this_method": true, "net_moment_μB_per_formula_unit": 0.0, "formation_energy_with_spin_orbit_eV_per_atom": -0.753, "band_gap_with_spin_orbit_eV": 1.24, "dimensions_of_bonding": 3, "is_polar": false, "nearest_neighbours_Å": {"Si–Te": 2.54, "Mn–Te": 2.77, "Rb–Rb": 3.53}, "neighbours": {"Rb": "2 Rb at 3.53 Å and 8 Te (4 at 3.66 and 4 at 3.82 Å)", "Mn": "4 Te at 2.77 Å [MnTe₄ tetrahedron, angles 91 to 119°]", "Si": "4 Te at 2.54 Å [SiTe₄ tetrahedron, angles 102 to 113°]", "Te": "1 Si at 2.54 Å, 1 Mn at 2.77 Å (Si–Te–Mn 83°) and 4 Rb (2 at 3.66 and 2 at 3.82 Å)"}, "shortest_distances_of_other_pairs_Å": {"Mn–Si": 3.53}, "lowest_mixture_of_other_formulas": [{"formula": "Rb2Si2Te5", "space_group": "C2/c", "share_of_atoms": 0.45, "formation_energy_eV_per_atom": -0.585, "structure_is_by_analogy": true}, {"formula": "Rb2Mn3Te4", "space_group": "Ibam", "share_of_atoms": 0.375, "formation_energy_eV_per_atom": -0.913, "structure_is_from": "the Materials Project"}, {"formula": "Rb3SiTe3", "space_group": "C2/m", "share_of_atoms": 0.117, "formation_energy_eV_per_atom": -0.982, "structure_is_by_analogy": true}, {"formula": "Rb2SiTe4", "space_group": "P2_1/c", "share_of_atoms": 0.058, "formation_energy_eV_per_atom": -0.715, "structure_is_by_analogy": true}], "energy_above_that_mixture_meV_per_atom": 2}, "structure": {"cell": {"a": 8.75, "c": 7.066}, "sites": [["Rb", "4c", 0, 0.5, 0], ["Mn", "2a", 0, 0, 0], ["Si", "2b", 0, 0, 0.5], ["Te", "8i", 0.1599, 0.1599, 0.2741]], "relaxed_in": "r²SCAN+rVV10", "before_relaxation": {"source": "a calculated one from the Alexandria database", "space_group": "I-42m", "cell": {"a": 8.952, "c": 7.164}, "sites": [["Rb", "4c", 0, 0.5, 0], ["Mn", "2a", 0, 0, 0], ["Si", "2b", 0, 0, 0.5], ["Te", "8i", 0.1563, 0.1563, 0.2729]]}}, "notes_on_the_results": {"notes": ["Through its 4 Te, Mn shares edges with 2 Si. Through its 4 Te, Si shares edges with 2 Mn. That count leaves out Rb.", "The formation energy is relative to bcc Rb, antiferromagnetic δ-Mn (lower in r²SCAN+rVV10 than its usual form), diamond Si and trigonal Te."], "on_the_method": {"known_error": "On compounds with a large volume per atom in our tests, it missed measured formation enthalpies by 0.06 eV per atom and volumes by 1.7% on average. Its competing phases and elements may have used any of our builds. Put on one zero, their energies agreed within 0.13 meV per atom in nine of ten, but about one magnetic run in fifty ended in another state."}}, "run_times": {"relaxation_and_ground_state": ["The learned potential PET-OMat, first guess at the structure, which DFT may not use (8 atoms): 13 s on 4 vCPUs (Intel Xeon).", "r²SCAN+rVV10 single point, 8 runs (spin-polarised): from 11 s (8 atoms, 3×3×3 k-mesh, light settings) to 54 s (8 atoms, 6×6×6 k-mesh) on 4 vCPUs (Intel Xeon), summing to 3.4 min.", "r²SCAN+rVV10 single point (16 atoms, 108 k-points, spin-polarised): 28 s on 16 vCPUs (Intel Xeon).", "r²SCAN+rVV10 relaxation (8 atoms, 32 k-points, spin-polarised, 6 steps): 34 s on 4 vCPUs (Intel Xeon).", "r²SCAN+rVV10 single point with band energies, 3 runs (16 atoms, spin-polarised): from 11 s (16 k-points, bands at 11 k-points) to 85 s (108 k-points, bands at 57 k-points) on 16 vCPUs, summing to 2.3 min.", "r²SCAN+rVV10+SOC single point with band energies, 2 runs (16 atoms, 16 k-points): 39 s (bands at 11 k-points) and 40 s (with a search for the band edges over many further k-points) on 16 vCPUs (Intel Xeon).", "Together these used 82 vCPU-minutes."]}}